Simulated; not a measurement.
{"formula": "Ba12V4O19", "space_group": "C2/m", "property": "surface energy and work function", "of": {"face": "(0 0 1)", "termination": "half a plane of Ba2O, with Ba at 0.75 Å beneath it as cut"}, "method": {"name": "r²SCAN on a slab", "program": "dft", "known_error": "In our r²SCAN tests on four faces of Fe and Ni, work functions were 0.25 to 1.0 eV too low, and Fe's mean surface energy matched measurement; other magnets' are untested."}, "notes": ["The slab was started in the crystal's magnetic order, and no other was tried at the face.", "The surface stress is rough: in our test on one face of a metal, it went from 0.8 to 1.9 N/m with the mesh and the thickness.", "The moments are sizes, for each element's outermost atoms, however deep those lie. Each is within a sphere whose radius is about 0.4 of its atom's shortest bond, so a change in that bond at the face changes the value by that alone.", "The cut leaves half of one plane on each side, and a face that ends in a whole plane can have very different values.", "The cut breaks 22.9 Ba–O (2.59 to 3.06 Å) bonds per nm², for the two new faces together.", "The slab's atoms weren't shaken in DFT, so any distortion that orders the orbitals at the face may have been missed. In our tests with a U on six faces whose ions have a choice of orbitals, shaking lowered two surface energies, by 12 and 23%.", "The slab is bare and stoichiometric. A learned potential (PET-OMat) chose its cut and starting positions, from which r²SCAN relaxed it, with its middle held. A reconstruction may have been missed, and no other thickness was tried.", "The remaining notes are on the crystal's structure and ground state.", "Without a U, r²SCAN can turn an insulating oxide or halide with moments into a metal.", "r²SCAN can give a metal moments that are too large, or that the real one lacks, and can choose the wrong order."], "caution": "Some of these results are doubtful; see the notes after them.", "values": {"surface_energy_J_per_m2": 0.7, "work_function_eV": 1.76, "tensile_surface_stress_averaged_over_directions_N_per_m": 0.3, "outer_atoms_move_out_from_slab_middle_A": {"Ba": -0.24, "O": -0.09}, "moment_within_spheres_of_topmost_atoms_μB": {"V": 0.79}, "their_moment_within_spheres_in_the_crystal_μB": {"V": 0.85}}, "structure": {"cell": {"a": 10.249, "b": 11.905, "c": 10.278, "beta": 89.77}, "sites": [["Ba", "4g", 0, 0.245, 0], ["Ba", "4h", 0, 0.2385, 0.5], ["Ba", "4i", 0.0743, 0, 0.7535], ["Ba", "4i", 0.2427, 0, 0.427], ["Ba", "4i", 0.2485, 0, 0.0727], ["Ba", "4i", 0.4284, 0, 0.7604], ["V", "8j", 0.2492, 0.2499, 0.2529], ["O", "2a", 0, 0, 0], ["O", "2b", 0, 0.5, 0], ["O", "2c", 0, 0, 0.5], ["O", "8j", 0.1128, 0.1535, 0.2477], ["O", "8j", 0.1137, 0.3454, 0.7349], ["O", "8j", 0.2459, 0.3479, 0.3874], ["O", "8j", 0.2476, 0.3434, 0.114]], "relaxed_in": "r²SCAN", "starting_structure": "a calculated one from the Materials Project", "slab": {"atoms": 70, "thickness_A": 10.3, "surface_cell": {"a": 10.25, "b": 11.9, "gamma": 90.0}}}, "ground_state": {"method": "r²SCAN", "program": "dft", "energy_above_hull_meV_per_atom": 16, "magnetic_order": "ferromagnetic", "kind_of_order_is_decided_in_this_method": false}, "notes_on_the_results": {"notes": ["Those differ slightly, which adds to the error of any difference between the runs, and can by itself fail a check.", "Relaxed in a learned potential, the crystal itself gains a little by distorting, which may have lowered this surface energy by up to 0.04 J/m².", "The slab has a gap of 0.16 eV, at whose middle the Fermi level is taken.", "In r²SCAN+U (U = 1 eV on V) the crystal is a metal. Here it's relaxed and cut without the U, which our slabs keep only for closed shells, or for magnets with a clear gap. The slab's d or f electrons may still have settled in other orbitals than the crystal's, which isn't checked directly.", "Another cut of this face gives 0.59 J/m², as the mean of its two sides.", "The remaining notes are on the crystal's structure and ground state.", "The magnetic order is undecided, since the lowest states are too close to rank with confidence."]}, "run_times": {"this_property": ["The learned potential PET-OMat, first guess at the structure, which DFT may not use (35 atoms): 10 s on 4 vCPUs (AMD EPYC).", "The learned potential PET-OMat, screening and relaxations of candidate slabs, 4 runs: from 1.8 min (at most 96 atoms, 1 face) to 5.8 min (at most 96 atoms, 7 faces) on 16 vCPUs, summing to 16 min.", "r²SCAN relaxation in a fixed cell (70 atoms, 15 k-points, spin-polarised, cell with vacuum, 9 steps): 21 s on one H100 GPU.", "r²SCAN relaxation in a fixed cell, 3 runs (spin-polarised, cell with vacuum): from 3.5 min (70 atoms, 16 k-points, 11 steps) to 27 min (70 atoms, 20 k-points, 11 steps) on 16 vCPUs, summing to 37 min.", "r²SCAN single point, 6 runs (spin-polarised): from 75 s (35 atoms, 49 k-points, cell with vacuum) to 7.4 min (70 atoms, 42 k-points, cell with vacuum) on 16 vCPUs, summing to 27 min.", "r²SCAN single point, 2 runs (35 atoms, spin-polarised): 14 s (378 k-points) and 15 s (385 k-points) on one H100 GPU.", "r²SCAN single point with band energies (70 atoms, 30 k-points, bands at 12 k-points, spin-polarised, cell with vacuum): 5.7 min on 16 vCPUs (AMD EPYC).", "r²SCAN relaxation in a fixed cell (70 atoms, 20 k-points, spin-polarised, cell with vacuum, 8 steps): 4.4 min on one H100 GPU.", "r²SCAN single point (70 atoms, 42 k-points, spin-polarised, cell with vacuum): 37 min on 32 vCPUs (Intel Xeon).", "Together these used 43 vCPU-hours and 5.2 min of an H100.", "These runs were for 5 cuts of its faces together."]}}